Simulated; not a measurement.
{"formula": "Nb12WO33", "space_group": "C2", "property": "spin–orbit splittings at the band edges", "method": {"name": "r²SCAN with spin–orbit coupling", "program": "dft", "known_error": "In our tests on 11 semiconductors with no atom heavier than tellurium, r²SCAN's split-off energies were typically 5% under the measured ones (in Carrier and Wei, arXiv:cond-mat/0403409), while its gaps are usually too narrow, and its spin splittings have had only one test against measurement (Sakano et al., arXiv:1205.3005)."}, "notes": ["The bands, and so the gap, were made self-consistent with spin–orbit coupling, with no atom moved.", "Coordinates of k are in the reciprocal axes of the conventional cell.", "The remaining notes are on the crystal's structure and ground state.", "The gap in r²SCAN is typically 20 to 30% too narrow, by our tests."], "structure": {"cell": {"a": 22.432, "b": 3.822, "c": 17.837, "beta": 123.4}, "sites": [["Nb", "4c", 0.035, 0.0085, 0.2867], ["Nb", "4c", 0.0828, -0.0323, 0.619], ["Nb", "4c", 0.1311, 0.5122, 0.2324], ["Nb", "4c", 0.1333, 0.9962, 0.9543], ["Nb", "4c", 0.2011, 0.0061, 0.5262], ["Nb", "4c", 0.248, 0.5003, 0.1375], ["W", "2a", 0, 0.2537, 0], ["O", "2b", 0, -0.0071, 0.5], ["O", "4c", 0.0241, 0.0035, 0.6735], ["O", "4c", 0.0338, 0.5079, 0.0986], ["O", "4c", 0.0496, 0.0037, 0.8442], ["O", "4c", 0.0496, 0.5077, 0.2708], ["O", "4c", 0.072, 1.0018, 0.0137], ["O", "4c", 0.0903, 0.494, 0.6313], ["O", "4c", 0.1055, 0.0087, 0.2316], ["O", "4c", 0.1223, 0.007, 0.4038], ["O", "4c", 0.1479, 0.0019, 0.5749], ["O", "4c", 0.1494, 0.5006, 0.9908], ["O", "4c", 0.1748, -0.0022, 0.7504], ["O", "4c", 0.1793, 0.5054, 0.1763], ["O", "4c", 0.1969, 0.0029, 0.9189], ["O", "4c", 0.2067, 0.5074, 0.349], ["O", "4c", 0.2218, 0.5063, 0.5195], ["O", "4c", 0.2243, 1.0013, 0.1029]], "relaxed_in": "r²SCAN", "starting_structure": "a calculated one from the Materials Project"}, "values": {"r²SCAN_gap_without_the_coupling_eV": 2.5, "r²SCAN_gap_with_the_coupling_eV": 2.49, "valence_top_at": "near k = (0.04, 0.49, 0)", "conduction_bottom_at": "Γ", "valence_spin_splitting_meV": 2, "valence_spin_splitting_coefficient_α_eV_Å": "under 0.05", "conduction_spin_splitting_meV": 0, "conduction_spin_splitting_coefficient_α_eV_Å": "under 0.05"}, "ground_state": {"method": "r²SCAN", "program": "dft", "energy_above_hull_meV_per_atom": 0, "magnetic_order": "none"}, "notes_on_the_results": {"notes": ["Without the coupling, neither edge is a threefold level that lies clear of the other bands, so no split-off energy is given.", "Spins at the valence edge: the band's two branches lie 2.2 meV apart. The edge lies 0.155 Å⁻¹ from the zone-boundary point k = (0.5, 0.5, 0), where time reversal makes them meet, and 1.7 meV higher than the band there. Near that point they have no splitting that is linear in k, or one with a coefficient under 0.05 eV Å. The fit gives about 0.012, which is too small to be resolved here.", "Spins at the conduction edge: the band's two branches lie within 1 meV of each other. Near Γ they have no splitting that is linear in k, or one with a coefficient under 0.05 eV Å. The fit gives about 0.017, which is too small to be resolved here."]}, "run_times": {"this_property": ["r²SCAN+SOC single point with band energies (46 atoms, 24 k-points, with a search for the band edges over many further k-points): 4.1 min on 16 vCPUs (AMD EPYC)."]}}